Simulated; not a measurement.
{"series": "Interstitials at the threading screw (c-type) dislocation in AlN", "what_changes": "the defect", "about": "These values are gathered from the members' own records, and the series may have further members that aren't given here. A pair of members is compared in the methods that have both. The methods disagree on it if two put it in opposite orders, each by more than any stated margin, and it's otherwise too close to tell if one is within that margin. Signs are counted likewise. A percentage is null where the mean size is within the margin. Agreement between methods doesn't show that they're right.", "quantities": [{"quantity": "the binding energy at the best place found, with the Fermi level at mid-gap unless a note says otherwise, in eV (positive for attraction)", "methods_and_checks": ["Plane-wave PAW DFT, on periodic arrays of dislocations 1 to 4 nm apart. r²SCAN relaxed the structures, and the other methods are single points. This kind of calculation missed its small check against measurements. In Si, r²SCAN binds neutral O 44% and neutral B 90% more strongly than measured, and neutral Au 53% more weakly, though measurements average over sites. A weaker check of sites, mostly against images of nitride alloys, passed with 9 of 10: in eight cases in GaN, AlN and diamond (four from one experiment) r²SCAN puts the solute on the observed side of the core, as its size alone would, and in GaN it picks the dislocation that gathers more Al, but not the one that gathers more Mg. Binding energies in other hosts, and the charge levels, are unchecked."], "members": [{"member": "H", "note": "Its charge is +1 at the core and +1 in the perfect crystal.", "r²SCAN": 2.38, "HSE06": 2.36, "dielectric-dependent r²SCAN hybrid": 2.4}, {"member": "Li", "note": "Its charge is +1 at the core and +1 in the perfect crystal. Its record lists doubts.", "r²SCAN": 2.72, "HSE06": 2.78, "dielectric-dependent r²SCAN hybrid": 2.93}, {"member": "Be", "note": "Its charge is 0 at the core and +2 in the perfect crystal. Its record lists doubts.", "r²SCAN": 5.46, "HSE06": 5.07, "dielectric-dependent r²SCAN hybrid": 5.4}, {"member": "C", "note": "Its charge is 0 at the core and +1 in the perfect crystal. Its record lists doubts.", "r²SCAN": 6.13, "HSE06": 6.07, "dielectric-dependent r²SCAN hybrid": 6.09}, {"member": "N", "note": "Its charge is −1 at the core and −1 in the perfect crystal.", "r²SCAN": 5.01, "HSE06": 5.0, "dielectric-dependent r²SCAN hybrid": 5.05}, {"member": "O", "r²SCAN": 6.24, "HSE06": 6.23, "dielectric-dependent r²SCAN hybrid": 6.44}, {"member": "Na", "note": "Its charge is 0 at the core and +1 in the perfect crystal. Its record lists doubts.", "r²SCAN": 4.39, "HSE06": 4.13, "dielectric-dependent r²SCAN hybrid": 4.39}, {"member": "Mg", "note": "Its charge is 0 at the core and +2 in the perfect crystal. Its record lists doubts.", "r²SCAN": 6.34, "HSE06": 5.85, "dielectric-dependent r²SCAN hybrid": 6.1}, {"member": "Ni", "note": "Its charge is 0 at the core and +1 in the perfect crystal.", "r²SCAN": 6.33, "HSE06": 5.51, "dielectric-dependent r²SCAN hybrid": 5.53}], "agreement": {"margin": 0.03, "all methods": {"on_each_member's_sign": {"agree": 9, "disagree": 0}, "on_each_pair's_order": {"agree": 31, "disagree": 4, "too_close_to_tell": 1}}, "HSE06 against r²SCAN": {"on_each_member's_sign": {"agree": 9, "disagree": 0}, "on_each_pair's_order": {"agree": 31, "disagree": 4, "too_close_to_tell": 1}, "mean_difference": -0.222, "mean_absolute_difference_as_percent_of_the_mean_size": 4.7, "mean_absolute_difference_in_changes_between_members_as_percent_of_their_mean_size": 18.9}, "dielectric-dependent r²SCAN hybrid against r²SCAN": {"on_each_member's_sign": {"agree": 9, "disagree": 0}, "on_each_pair's_order": {"agree": 31, "disagree": 3, "too_close_to_tell": 2}, "mean_difference": -0.0744, "mean_absolute_difference_as_percent_of_the_mean_size": 3.6, "mean_absolute_difference_in_changes_between_members_as_percent_of_their_mean_size": 17.8}}}]}